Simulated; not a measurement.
{"formula": "Li2TlCoO4", "space_group": "I-42m", "property": "Bader charges", "method": {"name": "r²SCAN+U (U = 2.3 eV on Co), with Bader's analysis of the density", "program": "our DFT code", "known_error": "In our tests on over 100 crystals, our DFT code's and VASP's mean charges of an element differed by 0.01 e in the median, and by about 0.3 e at most, in perchlorates, where our DFT code's match a calculation with all the electrons."}, "notes": ["A Bader charge is not an oxidation state: in a salt it's usually smaller, and in an alloy it also counts how the atoms share the space.", "Our own script averages the atoms' charges, and gives any maximum of the density on a bond between two like atoms of a non-metal or metalloid to those atoms.", "The values leave out spin–orbit coupling.", "The remaining notes are on the crystal's structure and ground state.", "In our tests on oxides, the gap in r²SCAN with a U missed measured ones by 0.5 eV on average, and was about as often too wide as too narrow.", "r²SCAN+U can choose the wrong magnetic order, or give one to a crystal that really has none."], "caution": "The crystal's structure or ground state is in some doubt; see the notes after the results.", "values": {"mean_charges_e": {"Li": 0.89, "Tl": 1.46, "Co": 1.63, "O": -1.22}, "mean_basin_volumes_Å3": {"Li": 3.0, "Tl": 18.5, "Co": 9.5, "O": 15.0}}, "structure": {"cell": {"a": 4.87, "c": 7.929}, "sites": [["Li", "4d", 0, 0.5, 0.25], ["Tl", "2a", 0, 0, 0], ["Co", "2b", 0, 0, 0.5], ["O", "8i", 0.2239, 0.2239, 0.3686]], "relaxed_in": "r²SCAN+U (U = 2.3 eV on Co)", "starting_structure": "a calculated one from the Alexandria database"}, "ground_state": {"method": "r²SCAN+U", "program": "our DFT code", "energy_above_hull_meV_per_atom": 103, "magnetic_order": "ferromagnetic", "kind_of_order_is_decided_in_this_method": false}, "notes_on_the_results": {"notes": ["The remaining notes are on the crystal's structure and ground state.", "The magnetic order is undecided, since the lowest states are too close to rank with confidence.", "The gap depends on the order: in r²SCAN+U and on the same k-points, another state, with opposed spins and no net moment, has a gap that is 0.26 eV wider."]}, "run_times": {"this_property": ["Our DFT code, r²SCAN+U single point with Bader charges (8 atoms, 8×8×8 k-mesh, spin-polarised): 42 s on 4 vCPUs (Intel Xeon)."]}}